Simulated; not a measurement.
{"formula": "MgPd9Cu2", "space_group": "P4/mmm", "property": "orbital make-up of the electronic states", "method": {"name": "r²SCAN, with Löwdin's projections of the states", "program": "our DFT code", "known_error": "In our tests on 61 crystals, our DFT code and VASP agreed within 0.05 eV on a centre and 1 point on a share nine times in ten, but another choice of orbitals often changes a share by 10 to 60% of itself, and typically moves a centre by 0.1 eV, or by 0.3 for an early metal's d and 0.7 for a metal's p."}, "notes": ["Our DFT code projects the states on free atoms' orbitals, made orthogonal by Löwdin's method, and our own script averages over energy, so counts and shares are approximate.", "A shell's centre is the mean energy of the middle 80% of its filled states, over all its element's atoms, and its marks are the means around their 10% and 90% points. Its count includes its share of the bonds, so a formally empty shell has one too.", "Energies are from the Fermi level, and states are counted down to −12 eV. A shell may have gaps between its marks, so its centre is a mean and needn't be a level. Weight in a distant band can pull a mark far out, and the centre too.", "Densities of states are of both spins, and are converged to about 5%, except beside narrow peaks and in dips. Those at the Fermi level are averaged over about 0.1 eV, so beside a steep edge they take in its tail.", "The rest of the states lies in shells that aren't named, such as most elements' outer s, or in no orbital, as between the atoms. Most metals' empty p shells aren't projected on, so their neighbours' counts and shares take in part of that weight."], "values": {"filled_shells": {"Pd 4d": {"electrons_per_atom": 9.4, "centre_eV": -2.65, "lower_mark_eV": -4.6, "upper_mark_eV": -0.7}, "Cu 3d": {"electrons_per_atom": 9.8, "centre_eV": -2.09, "lower_mark_eV": -3.7, "upper_mark_eV": -0.8}}, "states_at_the_fermi_level_per_eV_per_atom": 1.0, "mean_states_per_eV_per_atom_in_ranges_from_the_fermi_level": {"−1.5 to 0 eV": 1.67, "−0.3 to 0 eV": 1.01, "0 to 0.3 eV": 0.76, "0 to 1.5 eV": 0.38}, "shares_at_the_fermi_level_percent": {"Pd 4d": 85, "Cu 3d": 3, "the rest": 12}, "states_at_the_fermi_level_per_eV_per_atom_of_its_element": {"Pd 4d": 1.14, "Cu 3d": 0.16}}, "structure": {"cell": {"a": 3.864, "c": 11.631}, "sites": [["Mg", "1a", 0, 0, 0], ["Pd", "1c", 0.5, 0.5, 0], ["Pd", "2e", 0, 0.5, 0.5], ["Pd", "2h", 0.5, 0.5, 0.3363], ["Pd", "4i", 0, 0.5, 0.1726], ["Cu", "2g", 0, 0, 0.3366]], "relaxed_in": "r²SCAN", "starting_structure": "a calculated one from the Alexandria database"}, "ground_state": {"method": "r²SCAN", "program": "our DFT code", "energy_above_hull_meV_per_atom": 21, "magnetic_order": "none"}, "notes_on_the_results": {"notes": ["Within 1.5 eV of the Fermi level the density of states, per eV and atom and averaged over about 0.1 eV, is highest (2.37) at −0.75 eV. Within 1.5 eV of the Fermi level it is lowest (0.18) at the upper end of that range."]}, "run_times": {"this_property": ["Our DFT code, r²SCAN single point with density of states (12 atoms, 243 k-points, 1,734-point k-mesh for the density of states): 21 s on 16 vCPUs (AMD EPYC)."]}}